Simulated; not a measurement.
{"formula": "CaLaB", "space_group": "Cmcm", "property": "relaxed structure and formation energy", "method": {"name": "r²SCAN", "program": "dft", "known_error": "On alloys and other crystals with few anions or none in our tests, it missed measured formation enthalpies by 0.05 eV per atom and volumes by 1.5% on average. Its competing phases and elements may have used any of our builds. Put on one zero, their energies agreed within 0.13 meV per atom in nine of ten, but about one magnetic run in fifty ended in another state."}, "notes": ["A learned potential took the relaxation's first steps, and DFT finished it. No distortion of lower symmetry was looked for, except any that an order of spins or orbitals brings, so the crystal may be unstable against one.", "The states at the Fermi level are averaged over about 0.1 eV.", "Our list of phases has no other structure of this formula, so none was compared."], "values": {"formation_energy_eV_per_atom": null, "energy_above_hull_meV_per_atom": null, "cohesive_energy_eV_per_atom": 4.25, "band_gap_eV": 0.0, "states_at_fermi_level_per_eV_per_atom": 0.8, "unenhanced_sommerfeld_coefficient_mJ_per_K2_per_mol_of_atoms": 1.88, "density_g_per_cm3": 3.74, "volume_Å3_per_atom": 28.06, "magnetic_order": "antiferromagnetic", "kind_of_order_is_decided_in_this_method": true, "net_moment_μB_per_formula_unit": 0.0, "dimensions_of_bonding": 3, "is_polar": false, "nearest_neighbours_Å": {"B–B": 1.72, "La–B": 2.77, "Ca–Ca": 3.3}, "neighbours": {"Ca": "8 Ca (2 at 3.30, 2 at 3.77 and 4 at 3.96 Å, the nearest two 180° apart) and 4 La at 4.26 Å [distorted cuboctahedron]", "La": "6 B (2 at 2.77 and 4 at 2.94 Å), 6 La (2 at 3.30, 2 at 3.77 and 2 at 3.93 Å) and 4 Ca at 4.26 Å", "B": "2 B at 1.72 Å (147° apart) and 6 La (2 at 2.77 and 4 at 2.94 Å)"}, "lowest_mixture_of_other_formulas": [{"formula": "LaB4", "space_group": "P4/mbm", "share_of_atoms": 0.417, "formation_energy_eV_per_atom": -0.623, "structure_is_from": "the Materials Project"}, {"formula": "Ca", "share_of_atoms": 0.333}, {"formula": "La", "share_of_atoms": 0.25}], "energy_above_that_mixture_meV_per_atom": null}, "structure": {"cell": {"a": 3.769, "b": 27.052, "c": 3.303}, "sites": [["Ca", "4c", 0, 0.1934, 0.25], ["La", "4c", 0, 0.4342, 0.25], ["B", "4c", 0, 0.0091, 0.25]], "relaxed_in": "r²SCAN", "before_relaxation": {"source": "a calculated one from the Alexandria database", "space_group": "Cmcm", "cell": {"a": 3.749, "b": 26.896, "c": 3.308}, "sites": [["Ca", "4c", 0, 0.1931, 0.25], ["La", "4c", 0, 0.4345, 0.25], ["B", "4c", 0, 0.0092, 0.25]]}}, "notes_on_the_results": {"notes": ["The hull is built from a list of measured and predicted phases of these elements, in the same method. Most of those were relaxed by a learned potential and then loosely by DFT, which in a few left the potential's cell as it was. Unlike the crystal, the competing phases and elements weren't searched for opposed orders of spins that no one atom holds, which could lower some of them.", "The formation energy is relative to fcc Ca, double hcp La and α-rhombohedral B. The magnetic state that is counted for La may not be the lowest in this method, and a lower one would raise the formation energy.", "Each spin is spread over several atoms or lies between them. The spin density's absolute value adds up to 0.72 μB per formula unit, and the moments within atomic spheres, without their signs, to 0.05. The state that counts as parallel spins has a net moment of 0.17 μB per formula unit, though part of that state's own spin density is opposed, so that its absolute value adds up to 0.26. DFT often gives a metal weak moments that the real one lacks, so this one's may not be real."]}, "run_times": {"relaxation_and_ground_state": ["The learned potential PET-MAD, first guess at the structure, which DFT may not use (6 atoms): 16 s on 4 vCPUs (Intel Xeon).", "r²SCAN single point, 8 runs (6 atoms): from 16 s (288 k-points, light settings) to 77 s (324 k-points, spin-polarised, light settings) on 4 vCPUs (Intel Xeon), summing to 5.9 min.", "r²SCAN single point, 4 runs (12 atoms, spin-polarised, light settings): from 21 s (144 k-points) to 67 s (162 k-points) on 16 vCPUs (Intel Xeon), summing to 2.7 min.", "r²SCAN relaxation, 2 runs (6 atoms, spin-polarised): 63 s (224 k-points, 7 steps) and 63 s (504 k-points, 6 steps) on 16 vCPUs (Intel Xeon).", "r²SCAN single point, 21 runs (spin-polarised): from 8 s (6 atoms, 96 k-points, light settings) to 7.2 min (12 atoms, 96 k-points, light settings) on 4 vCPUs (Intel Xeon), summing to 33 min.", "r²SCAN relaxation (12 atoms, 252 k-points, spin-polarised, 5 steps): 12 min on 4 vCPUs (Intel Xeon).", "r²SCAN single point with band energies (12 atoms, 252 k-points, bands at 148 k-points, spin-polarised): 3.8 min on 4 vCPUs (Intel Xeon).", "Together these used 4.9 vCPU-hours."]}}